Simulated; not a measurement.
{"material": "ZnS₀.₇₅Te₀.₂₅/Ge on GaAs(110)", "family": "junctions between semiconductors of different families", "design": {"substrate": "GaAs", "face": "110", "first": "ZnS0.75Te0.25", "second": "Ge"}, "junction": "ZnS₀.₇₅Te₀.₂₅/Ge on GaAs(110)", "substrate": "GaAs", "face": "110", "method": "VASP. Each layer is strained to the substrate's lattice and relaxed in r²SCAN+rVV10. Its band edges are HSE06's, plus the shift that spin–orbit coupling gives the valence edge in r²SCAN. A superlattice of the two, relaxed in r²SCAN, lines them up. An alloy's conduction edge is the centre of its lowest unfolded valley. Its valence edge comes from the centre of its cell's three top levels, split again by the standard three-band formula, with its parents' calculated splitting under this strain and the cell's own strength of spin–orbit coupling.", "check_against_measurements": {"summary": "Against 14 measured junctions between families, the barrier for holes missed by 0.38 eV on average and by up to 0.75. Ten have germanium or its tin alloy as one side, six of them from one laboratory, and all ten steps came out too large in size. Only two join a III–V to a II–VI, and both came out about 0.2 eV too small. The other two, with silicon and copper chloride, came out 0.6 eV too small, and silicon-rich layers were left out of these rules after that was seen. Ten were measured on (001), where the offset depends on the interface's make-up, and all were calculated on (110). Barriers for electrons missed by 0.34 on average, their changes were no better than predicting none, and the gaps weren't scored.", "properties": {"barrier for holes": {"bar": "missed, with values 0.38 eV off on average against a bar of 0.34, though its error in a change is 0.17 where predicting no change has 0.49", "least_change_taken_as_resolved": "0.65 eV"}}, "failed": {"barrier for electrons": "an error in a change of 0.34 eV, against a bar of 0.17 and 0.33 for predicting no change"}}, "limits": "The atoms are at rest and the interfaces abrupt. Each layer is taken as coherent and uniform, whether or not it could be grown so. This method's gaps are mostly too small, by up to about 0.3 eV in cubic III–V compounds, 0.5 in cubic II–VI ones and 0.9 in ZnO, so it can close a narrow gap that is really open. Real interfaces between families mix and dope each other, which is left out. Against the centre of the top levels in cells of 256 atoms, in r²SCAN without spin–orbit coupling, an alloy's valence edge was mostly within 0.04 eV, but up to 0.12 too low in alloys of very unlike anions, whose highest, partly localised level lay up to 0.18 above it. The small cell also mixes the valleys, so the conduction edge can lie 0.3 eV above the cell's lowest level, and is then uncertain by about 0.1.", "definition": "A barrier is the step in energy that a carrier meets in passing from the first layer into the second, as the mean of the superlattice's two interfaces. For electrons it is the second layer's conduction edge less the first's, and for holes the first layer's valence edge less the second's.", "barriers_eV": {"HSE06": {"electrons": -0.043, "holes": -1.346}, "HSE06 with spin–orbit coupling": {"electrons": -0.043, "holes": -1.341}}, "alignment_as_calculated": "of type I, with both carriers in the second layer, though its smaller barrier is near enough to zero for the method's error to change the type", "first_layer": {"material": "ZnS0.75Te0.25", "cell": "one special quasirandom structure of 32 atoms", "unstrained_a_by_Vegards_law_A": 5.55, "mean_strain_in_plane_percent": 1.82, "strain_along_growth_axis_percent": -1.14, "mean_tensile_stress_in_plane_GPa": 2.5, "mean_bond_lengths_A": {"Zn–S": 2.374, "Zn–Te": 2.592}, "band_gap_eV": {"HSE06": 2.196, "HSE06 with spin–orbit coupling": 2.095}, "HSE06_valleys_above_conduction_edge_eV": {"Γ": [0.0], "L": [1.08, 1.08, 1.3, 1.3], "X": [1.24, 1.25, 1.18], "Δ": [1.34, 1.36, 1.3]}, "splitting_of_top_two_valence_bands_from_its_parents_under_this_strain_eV": 0.133, "small_cells_own_highest_level_above_the_valence_edge_eV": 0.146, "structure_before_relaxing": {"cell_A": [[7.992, 0.0, 0.0], [0.0, 11.302, 0.0], [0.0, 0.0, 7.764]], "symbols": ["Zn", "S", "Zn", "S", "Zn", "S", "Zn", "S", "Zn", "S", "Zn", "S", "Zn", "Te", "Zn", "S", "Zn", "S", "Zn", "S", "Zn", "Te", "Zn", "Te", "Zn", "S", "Zn", "S", "Zn", "Te", "Zn", "S"], "positions_A": [[0.0, 0.0, 0.971], [0.0, 1.413, 2.912], [1.998, 2.826, 2.912], [1.998, 4.238, 0.971], [0.0, 0.0, 4.853], [0.0, 1.413, 6.794], [1.998, 2.826, 6.794], [1.998, 4.238, 4.853], [0.0, 5.651, 0.971], [0.0, 7.064, 2.912], [1.998, 8.476, 2.912], [1.998, 9.889, 0.971], [0.0, 5.651, 4.853], [0.0, 7.064, 6.794], [1.998, 8.476, 6.794], [1.998, 9.889, 4.853], [3.996, 0.0, 0.971], [3.996, 1.413, 2.912], [5.994, 2.826, 2.912], [5.994, 4.238, 0.971], [3.996, 0.0, 4.853], [3.996, 1.413, 6.794], [5.994, 2.826, 6.794], [5.994, 4.238, 4.853], [3.996, 5.651, 0.971], [3.996, 7.064, 2.912], [5.994, 8.476, 2.912], [5.994, 9.889, 0.971], [3.996, 5.651, 4.853], [3.996, 7.064, 6.794], [5.994, 8.476, 6.794], [5.994, 9.889, 4.853]]}, "structure_after_relaxing": {"cell_A": [[7.992, 0.0, 0.0], [0.0, 11.302, 0.0], [0.0, 0.0, 7.759]], "symbols": ["Zn", "S", "Zn", "S", "Zn", "S", "Zn", "S", "Zn", "S", "Zn", "S", "Zn", "Te", "Zn", "S", "Zn", "S", "Zn", "S", "Zn", "Te", "Zn", "Te", "Zn", "S", "Zn", "S", "Zn", "Te", "Zn", "S"], "positions_A": [[0.021, -0.003, 1.002], [0.022, 1.384, 2.89], [1.988, 2.734, 2.897], [1.969, 4.207, 1.045], [0.012, 0.027, 4.82], [0.039, 1.376, 6.816], [1.86, 2.929, 6.803], [1.971, 4.196, 4.776], [-0.007, 5.537, 1.128], [0.025, 7.123, 2.866], [1.979, 8.461, 2.892], [1.965, 9.949, 1.062], [0.151, 5.67, 4.666], [0.019, 7.116, 6.808], [1.991, 8.777, 6.81], [1.976, 9.948, 4.77], [3.977, -0.146, 1.117], [3.962, 1.374, 2.881], [5.984, 2.6, 2.795], [6.013, 4.198, 1.064], [4.002, -0.109, 4.687], [3.976, 1.388, 6.804], [6.158, 2.792, 6.957], [6.009, 4.213, 4.801], [3.988, 5.52, 1.111], [3.971, 7.115, 2.88], [6.018, 8.433, 2.902], [6.022, 9.943, 1.047], [3.834, 5.647, 4.705], [3.976, 7.13, 6.818], [6.001, 8.748, 6.774], [6.029, 9.951, 4.756]]}}, "second_layer": {"material": "Ge", "cell": "four atoms", "unstrained_a_by_Vegards_law_A": 5.65, "mean_strain_in_plane_percent": 0.02, "strain_along_growth_axis_percent": 0.04, "mean_tensile_stress_in_plane_GPa": -0.0, "mean_bond_lengths_A": {"Ge–Ge": 2.447}, "band_gap_eV": {"HSE06": 0.806, "HSE06 with spin–orbit coupling": 0.711}, "HSE06_valleys_above_conduction_edge_eV": {"L": [0.0, 0.0, -0.0, -0.0], "Γ": [0.08], "Δ": [0.24, 0.24, 0.24], "X": [0.44, 0.44, 0.44]}, "r2SCAN_splitting_of_top_two_valence_bands_eV": 0.002, "structure_before_relaxing": {"cell_A": [[3.996, 0.0, 0.0], [0.0, 5.651, 0.0], [0.0, 0.0, 3.995]], "symbols": ["Ge", "Ge", "Ge", "Ge"], "positions_A": [[0.0, 0.0, 0.999], [0.0, 1.413, 2.996], [1.998, 2.826, 2.996], [1.998, 4.238, 0.999]]}, "structure_after_relaxing": {"cell_A": [[3.996, 0.0, 0.0], [0.0, 5.651, 0.0], [0.0, 0.0, 3.997]], "symbols": ["Ge", "Ge", "Ge", "Ge"], "positions_A": [[0.0, 0.0, 0.999], [-0.0, 1.413, 2.998], [1.998, 2.826, 2.998], [1.998, 4.238, 0.999]]}}, "superlattice_before_relaxing": {"cell_A": [[7.992, 0.0, 0.0], [0.0, 11.302, 0.0], [0.0, 0.0, 31.506]], "symbols": ["Zn", "S", "Zn", "S", "Zn", "S", "Zn", "S", "Zn", "S", "Zn", "S", "Zn", "Te", "Zn", "S", "Zn", "S", "Zn", "S", "Zn", "Te", "Zn", "Te", "Zn", "S", "Zn", "S", "Zn", "Te", "Zn", "S", "Zn", "S", "Zn", "S", "Zn", "S", "Zn", "S", "Zn", "S", "Zn", "S", "Zn", "Te", "Zn", "S", "Zn", "S", "Zn", "S", "Zn", "Te", "Zn", "Te", "Zn", "S", "Zn", "S", "Zn", "Te", "Zn", "S", "Ge", "Ge", "Ge", "Ge", "Ge", "Ge", "Ge", "Ge", "Ge", "Ge", "Ge", "Ge", "Ge", "Ge", "Ge", "Ge", "Ge", "Ge", "Ge", "Ge", "Ge", "Ge", "Ge", "Ge", "Ge", "Ge", "Ge", "Ge", "Ge", "Ge", "Ge", "Ge", "Ge", "Ge", "Ge", "Ge", "Ge", "Ge", "Ge", "Ge", "Ge", "Ge", "Ge", "Ge", "Ge", "Ge", "Ge", "Ge", "Ge", "Ge", "Ge", "Ge", "Ge", "Ge", "Ge", "Ge", "Ge", "Ge", "Ge", "Ge", "Ge", "Ge", "Ge", "Ge"], "positions_A": [[0.021, 11.299, 1.002], [0.022, 1.384, 2.89], [1.988, 2.734, 2.897], [1.969, 4.207, 1.045], [0.012, 0.027, 4.82], [0.039, 1.376, 6.816], [1.86, 2.929, 6.803], [1.971, 4.196, 4.776], [7.984, 5.537, 1.128], [0.025, 7.123, 2.866], [1.979, 8.461, 2.892], [1.965, 9.949, 1.062], [0.151, 5.67, 4.666], [0.019, 7.116, 6.808], [1.991, 8.777, 6.81], [1.976, 9.948, 4.77], [3.977, 11.156, 1.117], [3.962, 1.374, 2.881], [5.984, 2.6, 2.795], [6.013, 4.198, 1.064], [4.002, 11.193, 4.687], [3.976, 1.388, 6.804], [6.158, 2.792, 6.957], [6.009, 4.213, 4.801], [3.988, 5.52, 1.111], [3.971, 7.115, 2.88], [6.018, 8.433, 2.902], [6.022, 9.943, 1.047], [3.834, 5.647, 4.705], [3.976, 7.13, 6.818], [6.001, 8.748, 6.774], [6.029, 9.951, 4.756], [0.021, 11.299, 8.762], [0.022, 1.384, 10.649], [1.988, 2.734, 10.656], [1.969, 4.207, 8.804], [0.012, 0.027, 12.579], [0.039, 1.376, 14.576], [1.86, 2.929, 14.562], [1.971, 4.196, 12.535], [7.984, 5.537, 8.887], [0.025, 7.123, 10.626], [1.979, 8.461, 10.651], [1.965, 9.949, 8.822], [0.151, 5.67, 12.425], [0.019, 7.116, 14.567], [1.991, 8.777, 14.569], [1.976, 9.948, 12.529], [3.977, 11.156, 8.876], [3.962, 1.374, 10.64], [5.984, 2.6, 10.554], [6.013, 4.198, 8.823], [4.002, 11.193, 12.446], [3.976, 1.388, 14.563], [6.158, 2.792, 14.717], [6.009, 4.213, 12.561], [3.988, 5.52, 8.87], [3.971, 7.115, 10.64], [6.018, 8.433, 10.661], [6.022, 9.943, 8.806], [3.834, 5.647, 12.464], [3.976, 7.13, 14.577], [6.001, 8.748, 14.533], [6.029, 9.951, 12.515], [0.0, 0.0, 16.518], [0.0, 1.413, 18.516], [1.998, 2.826, 18.516], [1.998, 4.238, 16.518], [0.0, 0.0, 20.514], [0.0, 1.413, 22.513], [1.998, 2.826, 22.513], [1.998, 4.238, 20.514], [0.0, 0.0, 24.511], [0.0, 1.413, 26.51], [1.998, 2.826, 26.51], [1.998, 4.238, 24.511], [0.0, 0.0, 28.508], [0.0, 1.413, 30.507], [1.998, 2.826, 30.507], [1.998, 4.238, 28.508], [0.0, 5.651, 16.518], [0.0, 7.064, 18.516], [1.998, 8.477, 18.516], [1.998, 9.889, 16.518], [0.0, 5.651, 20.514], [0.0, 7.064, 22.513], [1.998, 8.477, 22.513], [1.998, 9.889, 20.514], [0.0, 5.651, 24.511], [0.0, 7.064, 26.51], [1.998, 8.477, 26.51], [1.998, 9.889, 24.511], [0.0, 5.651, 28.508], [0.0, 7.064, 30.507], [1.998, 8.477, 30.507], [1.998, 9.889, 28.508], [3.996, 0.0, 16.518], [3.996, 1.413, 18.516], [5.994, 2.826, 18.516], [5.994, 4.238, 16.518], [3.996, 0.0, 20.514], [3.996, 1.413, 22.513], [5.994, 2.826, 22.513], [5.994, 4.238, 20.514], [3.996, 0.0, 24.511], [3.996, 1.413, 26.51], [5.994, 2.826, 26.51], [5.994, 4.238, 24.511], [3.996, 0.0, 28.508], [3.996, 1.413, 30.507], [5.994, 2.826, 30.507], [5.994, 4.238, 28.508], [3.996, 5.651, 16.518], [3.996, 7.064, 18.516], [5.994, 8.477, 18.516], [5.994, 9.889, 16.518], [3.996, 5.651, 20.514], [3.996, 7.064, 22.513], [5.994, 8.477, 22.513], [5.994, 9.889, 20.514], [3.996, 5.651, 24.511], [3.996, 7.064, 26.51], [5.994, 8.477, 26.51], [5.994, 9.889, 24.511], [3.996, 5.651, 28.508], [3.996, 7.064, 30.507], [5.994, 8.477, 30.507], [5.994, 9.889, 28.508]]}, "superlattice_after_relaxing": {"cell_A": [[7.992, 0.0, 0.0], [0.0, 11.302, 0.0], [0.0, 0.0, 31.506]], "symbols": ["Zn", "S", "Zn", "S", "Zn", "S", "Zn", "S", "Zn", "S", "Zn", "S", "Zn", "Te", "Zn", "S", "Zn", "S", "Zn", "S", "Zn", "Te", "Zn", "Te", "Zn", "S", "Zn", "S", "Zn", "Te", "Zn", "S", "Zn", "S", "Zn", "S", "Zn", "S", "Zn", "S", "Zn", "S", "Zn", "S", "Zn", "Te", "Zn", "S", "Zn", "S", "Zn", "S", "Zn", "Te", "Zn", "Te", "Zn", "S", "Zn", "S", "Zn", "Te", "Zn", "S", "Ge", "Ge", "Ge", "Ge", "Ge", "Ge", "Ge", "Ge", "Ge", "Ge", "Ge", "Ge", "Ge", "Ge", "Ge", "Ge", "Ge", "Ge", "Ge", "Ge", "Ge", "Ge", "Ge", "Ge", "Ge", "Ge", "Ge", "Ge", "Ge", "Ge", "Ge", "Ge", "Ge", "Ge", "Ge", "Ge", "Ge", "Ge", "Ge", "Ge", "Ge", "Ge", "Ge", "Ge", "Ge", "Ge", "Ge", "Ge", "Ge", "Ge", "Ge", "Ge", "Ge", "Ge", "Ge", "Ge", "Ge", "Ge", "Ge", "Ge", "Ge", "Ge", "Ge", "Ge"], "positions_A": [[0.011, 11.163, 0.953], [0.021, 1.221, 2.889], [1.982, 2.579, 2.865], [1.994, 4.117, 1.038], [0.003, -0.112, 4.805], [0.027, 1.239, 6.783], [1.853, 2.779, 6.738], [1.961, 4.052, 4.724], [7.982, 5.519, 0.943], [0.024, 6.989, 2.827], [1.984, 8.315, 2.87], [1.997, 9.772, 0.99], [0.147, 5.532, 4.615], [0.009, 6.972, 6.759], [1.987, 8.626, 6.737], [1.968, 9.818, 4.716], [3.982, 11.153, 0.901], [3.954, 1.219, 2.818], [5.98, 2.438, 2.705], [5.986, 4.097, 0.982], [3.998, 11.058, 4.628], [3.969, 1.246, 6.75], [6.146, 2.658, 6.87], [6.006, 4.069, 4.702], [3.988, 5.538, 0.963], [3.964, 6.984, 2.87], [6.004, 8.274, 2.9], [5.99, 9.765, 1.024], [3.827, 5.491, 4.657], [3.967, 6.975, 6.768], [5.986, 8.597, 6.717], [6.02, 9.816, 4.715], [0.014, 11.15, 8.711], [0.014, 1.239, 10.593], [1.976, 2.586, 10.566], [1.958, 4.062, 8.728], [0.006, -0.144, 12.503], [0.044, 1.254, 14.498], [1.84, 2.882, 14.507], [1.969, 4.043, 12.42], [7.975, 5.394, 8.836], [0.016, 6.97, 10.589], [1.973, 8.305, 10.56], [1.962, 9.802, 8.743], [0.147, 5.495, 12.382], [0.022, 7.049, 14.485], [2.001, 8.749, 14.499], [1.973, 9.801, 12.405], [3.972, 11.02, 8.828], [3.957, 1.233, 10.601], [5.978, 2.46, 10.47], [6.005, 4.054, 8.741], [3.998, 11.03, 12.395], [3.984, 1.316, 14.493], [6.193, 2.723, 14.717], [6.007, 4.051, 12.486], [3.977, 5.371, 8.817], [3.966, 6.962, 10.588], [6.01, 8.285, 10.572], [6.013, 9.8, 8.733], [3.833, 5.463, 12.391], [3.975, 7.046, 14.459], [5.993, 8.711, 14.463], [6.021, 9.804, 12.393], [0.01, 0.11, 16.629], [0.002, 1.614, 18.57], [2.005, 3.004, 18.58], [1.967, 4.264, 16.485], [0.008, 0.135, 20.536], [0.008, 1.562, 22.539], [2.006, 2.98, 22.577], [2.01, 4.406, 20.583], [0.007, 0.158, 24.548], [0.005, 1.561, 26.549], [2.002, 2.976, 26.592], [2.002, 4.389, 24.584], [0.006, 0.171, 28.556], [-0.005, 1.444, 30.639], [1.998, 2.861, 30.515], [2.0, 4.407, 28.594], [0.006, 5.681, 16.755], [0.003, 7.239, 18.618], [1.997, 8.635, 18.556], [1.991, 9.995, 16.524], [0.007, 5.809, 20.598], [0.009, 7.225, 22.581], [2.004, 8.637, 22.586], [2.011, 10.029, 20.571], [0.005, 5.803, 24.564], [0.005, 7.216, 26.55], [2.001, 8.628, 26.583], [2.002, 10.048, 24.584], [0.002, 5.826, 28.547], [-0.006, 7.085, 30.629], [1.996, 8.497, 30.5], [2.0, 10.05, 28.586], [3.996, 0.028, 16.782], [4.006, 1.608, 18.628], [5.999, 3.015, 18.637], [6.034, 4.254, 16.55], [4.001, 0.15, 20.586], [4.002, 1.565, 22.576], [6.0, 2.976, 22.595], [5.996, 4.411, 20.623], [4.001, 0.153, 24.563], [3.999, 1.562, 26.549], [5.998, 2.973, 26.585], [6.002, 4.387, 24.59], [3.994, 0.172, 28.546], [4.002, 1.447, 30.616], [5.994, 2.867, 30.474], [5.997, 4.41, 28.569], [4.0, 5.619, 16.687], [4.007, 7.222, 18.549], [6.008, 8.649, 18.538], [6.01, 9.995, 16.483], [4.003, 5.827, 20.57], [4.001, 7.228, 22.571], [6.002, 8.635, 22.579], [5.994, 10.033, 20.564], [4.002, 5.801, 24.556], [3.999, 7.216, 26.546], [5.999, 8.629, 26.587], [6.001, 10.047, 24.582], [3.999, 5.826, 28.549], [3.999, 7.088, 30.633], [5.993, 8.511, 30.513], [5.995, 10.058, 28.592]]}, "run_times": ["r²SCAN+rVV10 relaxation of a strained layer in VASP, 2 runs (4 to 32 atoms): 121 to 2,288 s each on 16 vCPUs (AMD EPYC, Intel Xeon).", "r²SCAN and HSE06 levels of a strained layer in VASP, 2 runs (4 to 32 atoms): 413 to 1,436 s each on 16 vCPUs (AMD EPYC).", "r²SCAN levels of a strained layer, without and with spin–orbit coupling, in VASP, 2 runs (4 to 32 atoms): 45 to 878 s each on 16 vCPUs (AMD EPYC).", "r²SCAN relaxation of the superlattice in VASP (128 atoms): 3,481 s on 60 vCPUs (AMD EPYC)."]}